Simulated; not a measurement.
{"property": "how strain changes a point defect's energies", "host": "fluorite-type NiSi2", "formula": "NiSi2", "defect": "Ge on a site of Si", "symbol": "Ge_Si", "method": "Plane-wave PAW DFT, in a supercell of 96 sites with 6×6×6 k-points, Methfessel–Paxton smearing of 0.2 eV and the defect's own symmetry, at 0 K and without vibrations, dispersion or spin–orbit coupling. It started on that site and was rattled and relaxed, and no other site was searched. PBEsol relaxed the atoms to 0.005 eV/Å without strain, and to 0.01 at each strain of the series. r²SCAN and RPBE each moved the atoms again, without strain. Each method has its own lattice and elastic constants, and its cutoff's middle is 390 eV in PBEsol, 570 eV in r²SCAN and 390 eV in RPBE. Each relaxed cell was searched for lower electronic states of that symmetry. A strained one starts from the unstrained structure and magnetic order, so another form may come lower under strain. Dipoles come from the stress less the perfect supercell's, averaged over the defect's own symmetry.", "known_error": "On about 4×4×4 k-points the main method (PBEsol, or RPBE in Fe, Co and Ni) missed 63 measured volumes of solutes and vacancies in elemental metals by just over 25% of their mean size on average, with every clear sign right, which narrowly fails a mark that was set beforehand. It was worst in iron and for both vacancies that were checked, whose contractions came out about twice the measured ones. No compound was checked. The series' departures from straight lines depend on the k-mesh, and are unsure.", "definitions": "Strain and stress are positive in tension. The conventional cell's a lies along x and its b in the plane of x and y, and tensors are listed as xx, yy, zz, yz, xz and xy. The elastic dipole is minus the formation energy's slope in the strain, with the atoms' chemical potentials fixed. The relaxation volume is that energy's slope in the pressure, where 1 Å³ is 6.24 meV/GPa. It's the crystal's change of volume at a fixed number of sites. An atom's listed neighbours are only its nearest, and may leave out bonds that are over about a tenth longer. Under biaxial strain the crystal is a film on the named plane with a free face, and under uniaxial stress a bar along the named direction with free sides, both by linear elasticity.", "notes": [], "host_crystal": {"space_group": "Fm-3m", "a_b_c_Å": {"PBEsol": [5.39, 5.39, 5.39], "r²SCAN": [5.386, 5.386, 5.386], "RPBE": [5.479, 5.479, 5.479]}, "volume_per_atom_Å3": {"PBEsol": 13.05, "r²SCAN": 13.02, "RPBE": 13.7}, "bulk_modulus_GPa": {"PBEsol": 160, "r²SCAN": 162, "RPBE": 138}, "elastic_constants_in_PBEsol_GPa": {"C11": 198, "C12": 141, "C44": 81}}, "structure_in_PBEsol": {"point_group_within_0.04_Å": "-43m", "in_words": "One Ge has 4 Ni at 2.39 Å, and lies on a site of Si, which in the perfect crystal has 4 neighbours at a mean 2.33 Å.", "nearest_atoms_Å": ["Ge 0.00 0.00 0.00", "Ni -1.38 -1.38 -1.38", "Ni 1.38 1.38 -1.38", "Ni 1.38 -1.38 1.38", "Ni -1.38 1.38 1.38"]}, "Bader_charges_and_volumes_in_PBEsol": "Ge +0.19 e and 14.7 Å³; the perfect host's Ni -0.98 e and 13.4 Å³; the perfect host's Si +0.49 e and 12.9 Å³", "elastic_dipole_eV": {"PBEsol": [3.3, 3.3, 3.3, 0.0, 0.0, 0.0], "r²SCAN": [3.5, 3.5, 3.5, 0.0, 0.0, 0.0], "RPBE": [3.4, 3.4, 3.4, 0.0, 0.0, 0.0]}, "relaxation_volume_Å3": {"PBEsol": 3.3, "r²SCAN": 3.5, "RPBE": 4.0}, "slopes_of_the_formation_energy": {"meV_per_%_of_biaxial_strain": {"(0 0 1)": {"PBEsol": -19, "r²SCAN": -22, "RPBE": -20}}, "meV_per_%_of_strain_under_uniaxial_stress": {"[1 0 0]": {"PBEsol": -6, "r²SCAN": -6, "RPBE": -6}}}, "agreement_of_the_methods": "Each of the defect's volumes and slopes has 3 methods. Of the 2 that aren't close to zero, they agree on every sign, and their range is a median 15% of the largest size.", "series_in_PBEsol": {"hydrostatic_pressure": {"volume_change_%": [-1.5, 0.0, 1.5], "pressure_GPa": [2.49, 0.0, -2.32], "defect": {"change_in_formation_energy_meV": [50, 0, -49], "mean_distance_from_Ge_to_its_4_nearest_Ni_Å": [2.377, 2.39, 2.402]}}, "biaxial_strain_on_(0 0 1)": {"strain_%": [-2.0, -1.0, 0.0, 1.0, 2.0], "stress_GPa": [-3.0, -1.44, 0.0, 1.37, 2.76], "volume_change_per_unit_strain": 0.57, "defect": {"change_in_formation_energy_meV": [40, 20, 0, -17, -31], "mean_distance_from_Ge_to_its_4_nearest_Ni_Å": [2.381, 2.385, 2.39, 2.395, 2.4]}}, "uniaxial_stress_along_[1 0 0]": {"strain_%": [-1.0, 0.0, 1.0], "stress_GPa": [-0.8, 0.0, 0.81], "volume_change_per_unit_strain": 0.17, "defect": {"change_in_formation_energy_meV": [6, 0, -5], "mean_distance_from_Ge_to_its_4_nearest_Ni_Å": [2.389, 2.39, 2.392]}}}, "run_times": ["PBEsol relaxation, in the DFT code (96 atoms): 17 s on 16 vCPUs (AMD EPYC).", "PBEsol relaxation and search for lower states of the perfect supercell, in the DFT code (96 atoms): 55 s on 16 vCPUs (AMD EPYC).", "PBEsol relaxation and search for lower states, in the DFT code (96 atoms): 95 s on 16 vCPUs (AMD EPYC).", "PBEsol relaxations and searches for lower states under strain of the perfect supercell, in the DFT code, 3 runs (96 atoms): 97 to 246 s each on 16 vCPUs (AMD EPYC).", "PBEsol relaxations and searches for lower states under strain, in the DFT code, 3 runs (96 atoms): 168 to 691 s each on 16 vCPUs (AMD EPYC).", "r²SCAN relaxation and search for lower states of the perfect supercell, in the DFT code (96 atoms): 91 s on 16 vCPUs (AMD EPYC).", "r²SCAN relaxation and search for lower states, in the DFT code (96 atoms): 248 s on 16 vCPUs (AMD EPYC).", "RPBE relaxation and search for lower states of the perfect supercell, in the DFT code (96 atoms): 55 s on 16 vCPUs (AMD EPYC).", "RPBE relaxation and search for lower states, in the DFT code (96 atoms): 95 s on 16 vCPUs (AMD EPYC)."]}